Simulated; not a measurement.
{"formula": "TlSnF7", "space_group": "P2_1/c", "property": "elastic stiffness", "method": {"name": "r²SCAN, from the stresses under strains of about 1% with the atoms relaxed, at 0 K", "program": "dft", "known_error": "In our tests of r²SCAN on semiconductors and insulators without moments, the bulk modulus was typically 6% from the measured one (167 crystals), and the shear modulus 4%, mostly too high (57)."}, "notes": ["The constants are the independent ones, in Voigt's notation, with x along a and y in the plane of a and b.", "The first three moduli are a polycrystal's, as Hill's means of Reuss's and Voigt's bounds, and they give the sound speeds and the Debye temperature. The hydrostatic bulk modulus is a single crystal's, in the limit of zero pressure. The minimum conductivity is Cahill's estimate of what vibrations alone would carry in the same solid fully disordered, at high temperature, and isn't the crystal's.", "An elastically stable crystal can still have unstable vibrations.", "The values leave out spin–orbit coupling.", "The remaining notes are on the crystal's structure and ground state.", "The gap of a halide in r²SCAN is typically 25 to 35% too narrow, by our tests."], "structure": {"cell": {"a": 8.75, "b": 5.446, "c": 11.926, "beta": 117.52}, "sites": [["Tl", "4e", 0.1855, 0.24, 0.2644], ["Sn", "4e", 0.271, 0.7391, 0.0428], ["F", "4e", 0.0183, 0.7441, 0.9505], ["F", "4e", 0.0394, 0.6051, 0.7297], ["F", "4e", 0.2646, 0.5463, 0.1819], ["F", "4e", 0.2642, 0.0755, 0.4574], ["F", "4e", 0.2827, 0.0315, 0.1436], ["F", "4e", 0.2922, 0.5618, 0.4137], ["F", "4e", 0.4764, 0.2071, 0.3666]], "relaxed_in": "r²SCAN", "starting_structure": "a calculated one from the Materials Project"}, "values": {"bulk_modulus_GPa": 50.5, "shear_modulus_GPa": 32.2, "young_modulus_GPa": 79.7, "poisson_ratio": 0.24, "elastically_stable": true, "elastic_constants_GPa": {"C11": 86.0, "C12": 23.2, "C13": 42.7, "C22": 67.0, "C23": 43.1, "C33": 113, "C44": 50.0, "C55": 43.5, "C66": 35.3, "C15": 10.9, "C25": -19.1, "C35": -6.2, "C46": -15.2}, "density_g_per_cm3": 6.01, "hydrostatic_bulk_modulus_GPa": 47.2, "bulk_modulus_bounds_GPa": [47.2, 53.7], "shear_modulus_bounds_GPa": [28.2, 36.2], "universal_anisotropy_index": 1.6, "bulk_over_shear_modulus": 1.57, "young_moduli_along_x_y_z_GPa": [62.5, 41.8, 75.0], "linear_compressibilities_along_x_y_z_per_TPa": [6.88, 12.6, 1.66], "longitudinal_sound_speed_km_per_s": 3.94, "transverse_sound_speed_km_per_s": 2.31, "mean_sound_speed_km_per_s": 2.57, "debye_temperature_K": 317, "minimum_lattice_thermal_conductivity_W_per_m_K": 0.82}, "ground_state": {"method": "r²SCAN", "program": "dft", "energy_above_hull_meV_per_atom": 0, "magnetic_order": "none"}, "run_times": {"this_property": ["r²SCAN relaxation in a fixed cell for the elastic constants, 9 runs (36 atoms, 36 k-points): from 11 s (3 steps) to 33 s (6 steps) on 16 vCPUs, summing to 3.6 min."]}}